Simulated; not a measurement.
{"formula": "KBaGdMo3O12", "space_group": "C2", "property": "orbital make-up of the electronic states", "method": {"name": "r²SCAN, with Löwdin's projections of the states", "program": "our DFT code", "known_error": "In our tests on 61 crystals, our DFT code and VASP agreed within 0.05 eV on a centre and 1 point on a share nine times in ten, but another choice of orbitals often changes a share by 10 to 60% of itself, and typically moves a centre by 0.1 eV, or by 0.3 for an early metal's d and 0.7 for a metal's p."}, "notes": ["Our DFT code projects the states on free atoms' orbitals, made orthogonal by Löwdin's method, and our own script averages over energy, so counts and shares are approximate.", "A shell's centre is the mean energy of the middle 80% of its filled states, over all its element's atoms, and its marks are the means around their 10% and 90% points. Its count includes its share of the bonds, so a formally empty shell has one too.", "What a shell has below the lowest energy that is counted, as in the 2s bands of N, O and F, is left out, so its count can be short.", "r²SCAN puts Gd's filled 4f states about 3 eV too high, and its empty ones too low.", "Energies are from the valence-band top, and states are counted down to −12 eV, or −17 for K 3p and Ba 5p. A shell may have gaps between its marks, so its centre is a mean and needn't be a level. Weight in a distant band can pull a mark far out, and the centre too.", "The shares of the highest filled and the lowest empty state are means over any states that are degenerate with them. Those within 0.3 eV can differ, since a flatter band nearby can outweigh that state.", "The rest of the states lies in shells that aren't named, such as most elements' outer s, or in no orbital, as between the atoms. Most metals' empty p shells aren't projected on, so their neighbours' counts and shares take in part of that weight.", "The empty d shell of Ba is projected on for the shares, and not for the counts.", "The d shells of Ba and Gd are wide enough to take in part of the neighbours' states, so their weight in the filled states can be too high.", "These states are calculated without spin–orbit coupling, which would split Ba 5p and Gd 4f.", "The remaining notes are on the crystal's structure and ground state.", "In a wide-gap oxide of Ti, V, Nb, Ta, Mo or W, the gap in r²SCAN is typically 0 to 15% below the measured edge of absorption, by our tests.", "r²SCAN can choose the wrong magnetic order, or give one to a crystal that really has none."], "caution": "The crystal's structure or ground state is in some doubt; see the notes after the results.", "values": {"filled_shells": {"K 3p": {"electrons_per_atom": 6.0, "centre_eV": -10.46, "lower_mark_eV": -10.5, "upper_mark_eV": -10.4}, "Ba 5p": {"electrons_per_atom": 5.9, "centre_eV": -9.81, "lower_mark_eV": -9.9, "upper_mark_eV": -8.8}, "Gd 5d": {"electrons_per_atom": 1.1, "centre_eV": -2.85, "lower_mark_eV": -4.3, "upper_mark_eV": -1.0}, "Gd 4f": {"electrons_per_atom": 7.1, "centre_eV": -2.33, "lower_mark_eV": -2.7, "upper_mark_eV": -1.8}, "Mo 4d": {"electrons_per_atom": 3.4, "centre_eV": -3.62, "lower_mark_eV": -4.3, "upper_mark_eV": -2.6}, "O 2p": {"electrons_per_atom": 4.8, "centre_eV": -1.91, "lower_mark_eV": -4.0, "upper_mark_eV": -0.4}}, "shares_within_0.3_eV_of_the_valence_band_top_percent": {"O 2p": 97, "the rest": 2}, "shares_within_0.3_eV_of_the_conduction_band_bottom_percent": {"Mo 4d": 55, "O 2p": 30, "Gd 5d": 4, "Gd 4f": 4, "Ba 5d": 3, "the rest": 5}, "shares_of_the_highest_filled_state_percent": {"O 2p": 96, "Mo 4d": 1, "Gd 4f": 1, "the rest": 2}, "shares_of_the_lowest_empty_state_percent": {"Mo 4d": 58, "O 2p": 26, "Gd 5d": 5, "Ba 5d": 3, "the rest": 8}}, "structure": {"cell": {"a": 17.483, "b": 12.17, "c": 5.333, "beta": 106.06}, "sites": [["K", "4c", 0.1643, -0.0018, 0.168], ["Ba", "4c", 0.1669, 0.249, 0.6758], ["Gd", "2a", 0, 0.7498, 0], ["Gd", "2b", 0, 0.51, 0.5], ["Mo", "2a", 0, 0.2774, 0], ["Mo", "2b", 0, 0.98, 0.5], ["Mo", "4c", 0.1566, 0.7368, 0.6486], ["Mo", "4c", 0.1558, 0.5154, 0.1503], ["O", "4c", 0.0407, 0.356, 0.7823], ["O", "4c", 0.0401, 0.8977, 0.2883], ["O", "4c", 0.076, 0.6644, 0.4051], ["O", "4c", 0.0759, 0.5871, 0.9071], ["O", "4c", 0.0769, 0.0648, 0.6795], ["O", "4c", 0.0781, 0.1949, 0.178], ["O", "4c", 0.11, 0.4366, 0.3527], ["O", "4c", 0.1107, 0.8135, 0.8499], ["O", "4c", 0.205, 0.4258, 0.9949], ["O", "4c", 0.2074, 0.8246, 0.4931], ["O", "4c", 0.2271, 0.5964, 0.3661], ["O", "4c", 0.2288, 0.6575, 0.8679]], "relaxed_in": "r²SCAN", "starting_structure": "a calculated one from the Materials Project"}, "ground_state": {"method": "r²SCAN", "program": "our DFT code", "energy_above_hull_meV_per_atom": 0, "magnetic_order": "ferrimagnetic", "kind_of_order_is_decided_in_this_method": false}, "notes_on_the_results": {"notes": ["The highest energy at which K 3p holds most of the states is −10.42 eV, and the next band begins 0.50 eV above that. The highest energy at which Ba 5p holds most of the states is −9.77 eV, and the next band begins 5.15 eV above that.", "The remaining notes are on the crystal's structure and ground state.", "The magnetic order is undecided, since the lowest states are too close to rank with confidence. Its opposed Gd moments are equal, as in an antiferromagnet, and it counts as ferrimagnetic only because no symmetry relates their sites."]}, "run_times": {"this_property": ["Our DFT code, r²SCAN single point with density of states, 2 runs (36 atoms, 45 k-points, 396-point k-mesh for the density of states, spin-polarised): 12 to 14 min each on 16 vCPUs (Intel Xeon).", "Of these, the runs added for the analysis of the shells (methods run: r²SCAN) used 3.2 vCPU-hours.", "Of these, the runs added for the analysis of the band edges (methods run: r²SCAN) used 3.6 vCPU-hours.", "A calculation may also rest on runs that weren't added for it."]}}